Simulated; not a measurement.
{"material": "amorphous SiO₂/largely crystalline HfO₂ with an oxide layer of Al, at 3.6×10¹⁴ cations/cm²", "family": "thinner and thicker dipole layers between amorphous silica and largely crystalline hafnia", "design": {"dopant": "Al", "codopant": null, "share": 50, "cations": 4}, "added_cations_1e14_per_cm2": {"Al": 3.63}, "method": "Learned potentials made this structure. NEP89 quenched the two films, and PET-MAD relaxed them, and then, with every mass set to 25 u, melted the middle of the stack at 5000 K, held it at 3200 K for 4.5 ps, cooled it to 1400 K in 9 ps and then to 100 K, and relaxed it. r²SCAN at 500 eV (PAW, Γ point, dipole correction) then relaxed it for up to 12 steps, towards 0.12 eV/Å. Atoms tagged 0 stayed where the potentials put them, and those tagged 2 moved as one body. The undoped stacks' and crystalline oxides' values were calculated beforehand in the DFT code, with the same PAW files. A threshold shift is the vacuum step of a blank, which is the same stack with a layer of HfO₂, less this stack's. The blank's layer has as many cations as this one. What HSE06 adds to the blank is taken from a blank with eight. No cell was tested for whether bonds still join the silica to the hafnia.", "check_against_measurements": "At this dose the method failed its check. With La, Al and Y, mean shifts from the blank were 0.165 V off, where predicting no shift gives 0.166, though the three came out in the measured order. From the stack with no layer, which wasn't the check's zero, they were 0.05 V off. The measured values were interpolated or scaled from other doses, and the other elements and quantities are unchecked at this one. Measured with Al alone, in other stacks: +40 mV for each 10¹⁴/cm² (Suarez-Segovia et al., IEEE Electron Device Letters), and +0.12 V for 0.56 nm of its oxide (Zheng et al., IEEE Transactions on Electron Devices, 2022).", "limits": "There is no silicon channel, gate metal or fixed charge, and the layer was put at the interface by hand. The potentials have no explicit long-range electrostatics. PET-MAD's energies favour large dipoles more than r²SCAN's do, so it probably exaggerates differences between layers. The slab's free faces can set its gap. The melt's height is fixed by an assumed volume for each oxide, which the added thickness mostly repeats.", "note": "This is one small glass. Its step scatters from glass to glass by 0.6 to 1.2 V, depending on the layer, so only the mean of many is a prediction. A state's shares are as the DFT code divides it among the atoms, and another division would give other shares.", "zero_of_the_shifts": "The blank only adds HfO₂ to HfO₂, which should shift nothing, yet its vacuum step lies 0.21 ± 0.05 V from that of the stack with no layer, for an unknown cause. So the zero of these shifts is unsure by about that much, and those from the blank were mostly more negative than the measured ones.", "threshold_shift_of_all_cells_V": {"mean": 0.254, "standard_error": 0.081, "cells": 128, "mean_from_the_stack_with_no_layer": 0.468}, "r2SCAN": {"vacuum_step_hafnia_less_silica_eV": -2.068, "slab_gap_eV": 4.394, "highest_filled_state_shares": {"O": 0.94, "Si": 0.03, "Hf": 0.02, "Al": 0.01}, "lowest_empty_state_shares": {"O": 0.39, "Si": 0.0, "Hf": 0.6, "Al": 0.0}, "threshold_shift_V": 0.174, "largest_force_left_eV_per_angstrom": 0.525, "dopants": {"Al": {"effective_coordination_number": 3.64, "oxygen_bond_angstrom": 1.736, "share_of_its_oxygens_on_Si": 0.71, "share_of_its_oxygens_on_Hf": 0.29}}, "Si_O_Si_bridges": 42, "oxygens_on_one_Si": 12, "O_O_bonds": 0}, "structure_from_the_learned_potentials": {"cell_angstrom": [10.5, 10.5, 27.0], "elements": "O O O Si O Si O Si O O O Si Si O Si O Si O O Si O O O Si Si O O O Si Si O Si O Si O Si O Si O Si O O Si O Si O O O O Si O O O O O O O O O O Si O Si O Si O O O O O Si O O O O O Hf O Hf Hf Hf Hf O O O O Hf O O Hf O O Hf O O Hf O O Hf O O O Hf O O O O Hf O Hf Hf O O O Hf O Hf O Hf O Hf O O Hf O O O O O O O O O O Hf Hf O Hf O Hf O O Hf O Al Al Al O O O O O Al O", "tags": "0001011001011100000101101101110001101010100110110100101011000011010100011111211122112121222222122211211121212212221112121112222121121121221221121111111111", "positions_angstrom": [[5.747, 2.725, 7.453], [1.735, 3.892, 5.484], [0.318, 4.396, 7.631], [6.362, 2.957, 8.907], [6.294, 5.914, 7.313], [7.362, 3.38, 12.581], [2.264, 4.448, 9.605], [0.259, 4.372, 6.003], [9.318, 0.576, 5.223], [10.407, 4.817, 13.279], [5.131, 6.697, 5.217], [1.288, 8.497, 12.307], [0.81, 4.969, 9.058], [0.446, 1.783, 13.57], [8.843, 1.992, 5.883], [10.344, 5.91, 5.6], [7.461, 5.685, 8.415], [9.013, 8.357, 5.863], [1.593, 8.544, 7.587], [6.42, 9.229, 11.028], [6.5, 4.325, 5.262], [5.786, 8.952, 9.531], [0.658, 9.937, 12.696], [5.953, 2.95, 5.864], [1.639, 8.009, 9.205], [6.827, 7.797, 11.806], [3.918, 0.04, 8.449], [10.242, 4.594, 10.287], [10.374, 5.376, 11.741], [4.351, 8.966, 8.781], [9.634, 3.344, 5.393], [9.035, 6.769, 6.065], [1.346, 0.962, 8.255], [2.561, 4.708, 11.199], [6.959, 4.953, 11.737], [6.416, 5.857, 5.684], [0.955, 8.424, 10.676], [2.049, 9.017, 6.104], [7.078, 1.611, 9.428], [10.226, 0.905, 8.286], [7.265, 6.531, 9.734], [4.352, 7.884, 7.556], [3.193, 3.701, 6.212], [0.997, 6.563, 8.919], [7.578, 6.455, 11.3], [0.735, 9.336, 5.247], [3.17, 8.301, 9.683], [3.998, 5.298, 11.669], [9.304, 1.963, 7.452], [8.196, 1.158, 10.504], [8.743, 6.346, 7.637], [9.842, 10.011, 7.559], [1.462, 5.852, 11.641], [4.4, 3.028, 5.299], [0.654, 7.5, 13.431], [3.531, 5.275, 6.693], [5.225, 3.494, 9.881], [5.816, 2.989, 12.628], [7.236, 1.981, 5.548], [2.794, 10.474, 6.212], [9.833, 9.723, 5.959], [7.792, 6.409, 5.109], [0.261, 0.244, 14.059], [8.227, 2.327, 11.682], [3.943, 6.858, 6.32], [9.677, 1.038, 9.817], [7.516, 4.09, 8.732], [9.14, 6.444, 11.685], [2.828, 7.73, 5.506], [3.059, 2.506, 7.335], [2.815, 0.906, 7.564], [7.765, 10.16, 10.972], [2.046, 2.96, 18.213], [2.235, 5.583, 17.655], [2.316, 3.324, 11.957], [1.91, 0.474, 17.967], [0.34, 5.625, 21.46], [5.139, 6.682, 15.796], [9.058, 3.968, 15.554], [0.277, 1.722, 17.818], [2.091, 8.289, 20.356], [7.339, 5.625, 21.46], [3.017, 7.8, 15.982], [3.202, 0.8, 13.1], [7.34, 6.878, 19.877], [8.062, 3.936, 13.868], [9.089, 8.288, 20.359], [6.987, 10.391, 16.686], [7.337, 4.154, 20.073], [5.586, 3.038, 20.363], [0.338, 9.404, 20.073], [9.088, 4.477, 21.888], [7.34, 0.373, 21.466], [7.337, 1.627, 19.885], [9.366, 10.236, 14.712], [0.339, 0.372, 21.467], [5.594, 9.726, 21.888], [2.089, 4.475, 21.89], [2.016, 4.109, 16.326], [0.293, 8.455, 16.445], [7.342, 9.406, 20.069], [8.263, 5.204, 16.856], [7.19, 6.554, 17.702], [5.608, 2.322, 18.134], [5.584, 1.67, 21.839], [5.526, 5.49, 18.117], [2.087, 6.918, 21.828], [0.451, 6.9, 17.677], [5.589, 6.92, 21.83], [3.838, 5.625, 21.459], [8.9, 9.309, 16.402], [3.836, 4.152, 20.07], [9.087, 9.724, 21.891], [9.09, 1.668, 21.839], [2.134, 9.504, 16.661], [9.064, 7.734, 18.171], [3.826, 7.065, 14.38], [2.086, 1.665, 21.841], [5.614, 9.026, 16.212], [5.586, 4.48, 21.885], [3.738, 1.678, 17.671], [7.953, 2.468, 16.04], [4.836, 8.947, 14.341], [2.087, 3.035, 20.365], [0.339, 6.877, 19.875], [3.839, 6.878, 19.875], [2.091, 9.723, 21.886], [9.115, 2.811, 18.334], [9.091, 6.918, 21.832], [9.34, 0.298, 17.673], [2.072, 8.073, 18.274], [0.339, 1.625, 19.883], [5.461, 8.144, 18.097], [4.106, 10.355, 16.77], [9.087, 3.037, 20.364], [4.003, 6.624, 17.748], [3.836, 1.626, 19.883], [5.592, 8.289, 20.356], [0.241, 5.65, 15.909], [3.841, 0.372, 21.466], [3.844, 9.405, 20.072], [0.336, 2.984, 16.17], [7.48, 1.618, 17.691], [0.339, 4.152, 20.073], [0.823, 5.988, 14.237], [2.004, 1.922, 12.829], [4.05, 9.847, 12.973], [1.391, 0.052, 15.218], [5.305, 9.971, 11.847], [7.411, 7.942, 16.142], [2.509, 5.456, 14.615], [3.471, 2.848, 16.089], [5.268, 4.149, 11.451], [2.913, 8.42, 12.739]]}, "structure_after_r2SCAN": {"cell_angstrom": [10.5, 10.5, 27.0], "elements": "O O O Si O Si O Si O O O Si Si O Si O Si O O Si O O O Si Si O O O Si Si O Si O Si O Si O Si O Si O O Si O Si O O O O Si O O O O O O O O O O Si O Si O Si O O O O O Si O O O O O Hf O Hf Hf Hf Hf O O O O Hf O O Hf O O Hf O O Hf O O Hf O O O Hf O O O O Hf O Hf Hf O O O Hf O Hf O Hf O Hf O O Hf O O O O O O O O O O Hf Hf O Hf O Hf O O Hf O Al Al Al O O O O O Al O", "tags": "0001011001011100000101101101110001101010100110110100101011000011010100011111211122112121222222122211211121212212221112121112222121121121221221121111111111", "positions_angstrom": [[5.747, 2.725, 7.453], [1.735, 3.892, 5.484], [0.318, 4.396, 7.631], [6.313, 3.021, 8.92], [6.294, 5.914, 7.313], [7.352, 3.466, 12.629], [2.26, 4.253, 9.666], [0.259, 4.372, 6.003], [9.318, 0.576, 5.223], [10.078, 4.637, 12.844], [5.131, 6.697, 5.217], [0.93, 8.382, 12.175], [0.907, 4.913, 9.007], [0.154, 1.648, 13.417], [8.843, 1.992, 5.883], [10.344, 5.91, 5.6], [7.461, 5.685, 8.415], [9.013, 8.357, 5.863], [1.593, 8.544, 7.587], [6.34, 9.321, 11.011], [6.5, 4.325, 5.262], [5.801, 8.993, 9.489], [0.268, 9.756, 12.69], [5.953, 2.95, 5.864], [1.65, 7.993, 9.164], [6.824, 7.907, 11.764], [3.918, 0.04, 8.449], [10.177, 4.586, 10.046], [10.242, 5.368, 11.453], [4.35, 8.976, 8.771], [9.634, 3.344, 5.393], [9.035, 6.769, 6.065], [1.346, 0.962, 8.255], [2.44, 4.533, 11.27], [6.916, 5.084, 11.822], [6.416, 5.857, 5.684], [0.765, 8.39, 10.521], [2.049, 9.017, 6.104], [6.995, 1.673, 9.474], [10.226, 0.905, 8.286], [7.065, 6.521, 9.694], [4.352, 7.884, 7.556], [3.193, 3.701, 6.212], [1.253, 6.472, 8.863], [7.504, 6.548, 11.228], [0.735, 9.336, 5.247], [3.147, 8.367, 9.704], [3.838, 5.203, 11.89], [9.304, 1.963, 7.452], [8.149, 1.253, 10.521], [8.743, 6.346, 7.637], [9.842, 10.011, 7.559], [1.372, 5.753, 11.525], [4.4, 3.028, 5.299], [0.322, 7.308, 13.239], [3.531, 5.275, 6.693], [5.205, 3.652, 9.888], [5.81, 3.05, 12.621], [7.236, 1.981, 5.548], [2.794, 10.474, 6.212], [9.833, 9.723, 5.959], [7.792, 6.409, 5.109], [-0.311, 0.175, 13.895], [8.208, 2.444, 11.681], [3.943, 6.858, 6.32], [9.616, 1.049, 9.805], [7.516, 4.09, 8.732], [9.103, 6.536, 11.349], [2.828, 7.73, 5.506], [3.059, 2.506, 7.335], [2.815, 0.906, 7.564], [7.65, 10.298, 11.06], [1.384, 2.663, 17.795], [1.575, 5.31, 17.298], [2.211, 3.175, 12.063], [1.334, 0.108, 17.744], [-0.365, 5.391, 21.038], [4.566, 6.293, 15.427], [8.392, 3.705, 15.882], [-0.299, 1.289, 17.364], [1.386, 8.055, 19.933], [6.634, 5.392, 21.038], [2.658, 7.684, 15.644], [2.847, 0.49, 13.102], [6.636, 6.644, 19.454], [7.967, 3.977, 13.988], [8.384, 8.055, 19.936], [6.299, 10.143, 16.23], [6.633, 3.92, 19.65], [4.881, 2.804, 19.94], [-0.366, 9.17, 19.65], [8.383, 4.244, 21.465], [6.636, 0.139, 21.044], [6.632, 1.393, 19.462], [8.707, 10.156, 14.317], [-0.366, 0.138, 21.044], [4.889, 9.492, 21.466], [1.384, 4.242, 21.468], [1.334, 3.83, 15.978], [-0.389, 8.111, 15.97], [6.637, 9.173, 19.647], [8.141, 5.27, 17.147], [6.483, 6.372, 17.37], [4.876, 2.048, 17.766], [4.879, 1.436, 21.417], [4.907, 5.232, 17.726], [1.382, 6.684, 21.406], [-0.42, 6.594, 17.284], [4.884, 6.687, 21.408], [3.133, 5.391, 21.036], [8.23, 9.091, 15.971], [3.131, 3.918, 19.648], [8.382, 9.49, 21.468], [8.386, 1.434, 21.417], [1.471, 9.167, 16.363], [8.38, 7.763, 17.808], [3.358, 6.7, 13.956], [1.382, 1.432, 21.419], [4.917, 8.745, 15.828], [4.882, 4.246, 21.462], [3.059, 1.392, 17.242], [6.86, 2.5, 15.815], [4.535, 8.516, 13.917], [1.382, 2.801, 19.943], [-0.366, 6.643, 19.453], [3.134, 6.644, 19.453], [1.387, 9.489, 21.464], [8.462, 2.555, 17.835], [8.387, 6.685, 21.41], [8.602, 0.066, 17.269], [1.325, 7.782, 17.854], [-0.366, 1.391, 19.461], [4.801, 7.872, 17.723], [3.418, 10.116, 16.326], [8.382, 2.803, 19.942], [3.327, 6.33, 17.334], [3.131, 1.392, 19.461], [4.887, 8.055, 19.934], [-0.384, 5.324, 15.571], [3.136, 0.139, 21.044], [3.139, 9.171, 19.65], [-0.351, 2.71, 15.87], [6.74, 1.322, 17.298], [-0.366, 3.918, 19.651], [0.274, 5.753, 13.984], [1.802, 1.782, 12.939], [3.758, 9.615, 12.731], [0.46, 0.064, 15.356], [5.084, 9.958, 11.731], [6.766, 7.679, 15.778], [1.957, 5.252, 14.423], [2.694, 2.48, 15.586], [5.259, 4.229, 11.489], [2.546, 8.261, 12.54]]}, "run_times": ["melt and quench of 2 cells with the learned potential PET-MAD, 64 runs (154 atoms): 1,910 to 7,190 s each on 4 vCPUs (AMD EPYC, Intel Xeon).", "r²SCAN relaxation, 128 runs (154 atoms): 103 to 840 s each on 16 vCPUs (AMD EPYC, Intel Xeon).", "HSE06 single point, 4 runs (154 atoms): 361 to 595 s each on 16 vCPUs (AMD EPYC)."]}